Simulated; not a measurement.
{"film": "organosilicate glass (SiCOH) with one methyl group to three Si", "gas": "NH₃", "bond": "Si–O", "reaction": "Si–O + NH₃ → Si–NH₂ + H–O", "method": "Plane-wave PAW DFT in VASP 6.6.1, at Γ, in fixed periodic cells with one molecule and no spin. The learned potential PET-MAD, with D3(BJ), proposed paths from each bond's roomiest sides, chose the bonds that DFT repeats, and chose the optimiser's steps. r²SCAN+rVV10 converged every minimum and saddle on its own forces at 400 eV, and relaxed down both sides of each saddle. Vibrations, and the energies that an outcome or a doubt quotes, are also at those settings. The other energies are single points at those structures, at 600 eV and with harder PAW datasets for most non-metals, in r²SCAN+rVV10, r²SCAN, rev-vdW-DF2 and PBE0-D3(BJ), of which the last three may prefer other structures. The top and the products were also tried as a triplet and with opposed spins, in r²SCAN+rVV10.", "cells": "The film is modelled by 5 periodic cells, with no surface, which were chosen from 12 for a low energy and a wide gap. Each was built from chosen groups, with no dangling bond, by Wooten, Winer and Weaire's bond switching on our own rough springs, at a chosen 1.72 g/cm³, so its chemistry is assumed, and a deposited film has more defects. The learned potential PET-MAD-S 1.6 then relaxed each, with or without a brief anneal, and kept whichever of 60 or more local disturbances lowered it, and r²SCAN+rVV10 relaxed it to zero stress. This record uses 3 of them, with their atoms relaxed again in VASP.", "atoms_in_a_cell": {"Si": 30, "C": 10, "O": 55, "H": 30}, "check_against_measurements": "These reactions missed our check against the literature, which is thin, and covers only H₂O and H₂ at Si–O, Ge–O, Si–Si and Si–N. With zero-point energies, r²SCAN+rVV10's lowest energies of reaction were 0.5 to 1.6 eV under four measured enthalpies, in silica, a sodium silicate and amorphous silicon, with one sign right. That mean error of 1.1 eV, or 530% of their size, misses both our first mark of 35% and the looser 0.3 eV that replaced it. Looking afterwards, we found each measured value between our lowest and typical ones, so these quickly made cells' most strained bonds are probably weaker than those that such measurements see. Only two of three measured orders were right, as H₂ came out harder to free from silicon than from its nitride. Two barriers met their mark of 25% on average, which says little: H₂'s release from silicon was 36% too high, and SiO₂'s typical barrier for H₂O matched a value that a model only extrapolates from the growth of cracks.", "known_errors": "In 14 such reactions of small molecules, all four functionals put the top too low against CCSD(T), by 0.16 to 0.23 eV on average (12 to 18%). So their agreement doesn't bound the error, and a rate may be 10³ to 10⁴ times too high at 25 °C, though tunnelling would raise the true one. Their energies of reaction were 0.03 to 0.05 eV off (4 to 8%). At 26 bonds in films, none of them a sulphide or selenide, our second DFT code agreed in r²SCAN+rVV10 to about 0.01 eV (1 to 2%). So did a 2×2×2 mesh, but for In₂O₃ and silicon's Si–Si, where it was 0.05 to 0.08 eV higher (3 to 13%). The search can miss the molecule's lowest pose near a bond, which leaves a barrier too low. The rest is by the learned potential. In a cell twice as wide, tops moved by 0.05 eV on average (3%) and products by 0.08 eV (13%), mostly down. The choice of random bonds leaves a typical value unsure by about 0.2 eV (11% of a top, and 27% of an energy of reaction), and a lowest value depends on these cells' few most strained bonds. In eight cases of silicon's compounds with no metal, a search with twice the effort moved no lowest or median top or energy of reaction by over 0.07 eV (7% of their mean size).", "definitions": "The molecule H–Y splits across one of the film's bonds M–X, to give M–Y and X–H. Here M is Si, X is O, and Y is the molecule's N. Energies over the free gas include the strain of making room in a cell of fixed volume, which a surface would spare, and which can outweigh the bonds' own energies in a dense film or for a large molecule. The molecule reacts alone, inside the film. A second molecule, a surface, a charge or a radical can lower the barrier greatly. Other reactions, as where H goes to an atom that isn't bonded to M, weren't searched, and may be easier or end lower. These products too may lie lower once they have moved further apart. The top is the path's highest saddle, and the barrier counts from the lowest minimum found before it, which is usually the intact molecule near the bond or bound to M. Its way through the film to that minimum isn't included, and may be the slower step. The potential also proposed other forms of the molecule and of the products near the path's two ends, and the ways between those and the path weren't followed. The energy of reaction is that of the products' lowest form found. Where the film relaxed lower once the gas was taken away, energies count from that. Rates are for one bond, by harmonic transition-state theory, with no tunnelling or back reaction. Only the molecule, M, X and X's own H vibrate, none more softly than 60 cm⁻¹. A prefactor goes with the barrier as given, and so holds the zero-point term. The rate at 1 bar is the rate once there times the chance that a molecule is there, in equilibrium with an ideal gas, and free energies have each gas at 1 bar. The film needn't last at these temperatures.", "search": "The cells have 330 such bonds. The potential searched 24 at random, and 24 more whose tops or products were their cell's lowest in a quicker look at the rest. At the random ones it found a saddle at 24. Those counts aren't DFT's.", "summary_eV": {"the lowest top over the free gas": {"r²SCAN+rVV10": 0.55, "r²SCAN": 0.77, "rev-vdW-DF2": 0.56, "PBE0-D3(BJ)": 0.56}, "the barrier at the bond with the lowest top": {"r²SCAN+rVV10": 0.98, "r²SCAN": 1.02, "rev-vdW-DF2": 0.96, "PBE0-D3(BJ)": 0.98}, "the lowest energy of reaction": {"r²SCAN+rVV10": -0.2, "r²SCAN": -0.05, "rev-vdW-DF2": -0.2, "PBE0-D3(BJ)": -0.25}, "a typical top over the free gas": {"r²SCAN+rVV10": 1.66, "r²SCAN": 1.9, "rev-vdW-DF2": 1.62, "PBE0-D3(BJ)": 1.69, "note": "It's over 3 bonds."}, "a typical barrier": {"r²SCAN+rVV10": 1.48, "r²SCAN": 1.5, "rev-vdW-DF2": 1.39, "PBE0-D3(BJ)": 1.48, "note": "It's over 3 bonds."}, "a typical energy of reaction": {"r²SCAN+rVV10": 1.03, "r²SCAN": 1.27, "rev-vdW-DF2": 1.03, "PBE0-D3(BJ)": 1.07, "note": "It's over 3 bonds."}}, "methods_agree_on": {"the sign of the lowest energy of reaction": true, "the sign of a typical energy of reaction": true, "the order of the bonds' tops": false, "the order of their energies of reaction": false}, "bonds": [{"cell": 1, "atoms_M_and_X": [21, 43], "chosen_for": "being typical", "outcome": "The path has one saddle. The barrier counts from another minimum of the molecule's, which lies 0.11 eV under the path's start.", "over_the_free_gas_and_the_bare_film_eV": {"before the top": {"r²SCAN+rVV10": -0.36, "r²SCAN": -0.17, "rev-vdW-DF2": -0.3, "PBE0-D3(BJ)": -0.32}, "top": {"r²SCAN+rVV10": 1.63, "r²SCAN": 1.86, "rev-vdW-DF2": 1.51, "PBE0-D3(BJ)": 1.66}, "products": {"r²SCAN+rVV10": 0.91, "r²SCAN": 1.16, "rev-vdW-DF2": 0.83, "PBE0-D3(BJ)": 0.96}}, "barrier_eV": {"r²SCAN+rVV10": 1.99, "r²SCAN": 2.03, "rev-vdW-DF2": 1.82, "PBE0-D3(BJ)": 1.98}, "r²SCAN+rVV10": {"zero-point_energies_to_add_eV": {"before the top": 0.06, "top": -0.01, "products": 0.08}, "top's_imaginary_wavenumber_with_the_rest_of_the_film_held_per_cm": 388, "bare_film": {"M's_neighbours_Å": "O 1.61, O 1.61, O 1.62, O 1.63", "X's_neighbours_Å": "Si 1.61, Si 1.62", "angles_at_X_from_M_degrees": [132], "distances_Å": {"M–X": 1.61}, "Bader_charges": {"M": 3.27, "X": -1.63}, "gap_at_Γ_eV": {"r²SCAN+rVV10": 6.2, "PBE0-D3(BJ)": 8.0}}, "before the top": {"distances_Å": {"M–X": 1.61, "M–Y": 4.03, "Y–H": 1.02, "X–H": 3.18}, "Bader_charges": {"M": 3.27, "X": -1.63, "Y": -1.19, "H": 0.4}, "Y's_neighbours_Å": "H 1.02, H 1.02, H 1.02", "gap_at_Γ_eV": {"r²SCAN+rVV10": 4.65, "PBE0-D3(BJ)": 6.48}}, "top": {"distances_Å": {"M–X": 1.98, "M–Y": 1.82, "Y–H": 1.49, "X–H": 1.06}, "Bader_charges": {"M": 3.24, "X": -1.54, "Y": -1.54, "H": 0.64}, "gap_at_Γ_eV": {"r²SCAN+rVV10": 5.29, "PBE0-D3(BJ)": 7.11}}, "products": {"distances_Å": {"M–X": 3.67, "M–Y": 1.71, "Y–H": 1.56, "X–H": 1.01}, "Bader_charges": {"M": 3.24, "X": -1.52, "Y": -1.62, "H": 0.65}, "Y's_neighbours_Å": "H 1.02, H 1.02, Si 1.71", "gap_at_Γ_eV": {"r²SCAN+rVV10": 5.79, "PBE0-D3(BJ)": 7.6}}, "atoms_about_M_at_the_top_Å": "Si(M) 0.00 0.00 0.00; O 0.52 -0.39 1.50; O 0.56 1.54 -0.27; O 1.09 -0.72 -1.04; N(Y) -1.73 0.54 0.18; O(X) -1.15 -1.55 -0.44; H(H) -1.93 -0.84 -0.36; H -2.06 0.40 1.14; H -1.95 1.50 -0.09; Si 2.70 -0.77 -0.93; Si -1.11 -3.19 -0.40; O 0.43 -3.52 -0.06; O -2.11 -3.72 0.73; O -1.53 -3.79 -1.84; H -4.37 -0.28 -1.20", "rates": {"25 °C": {"log10_prefactor_per_s": 12.5, "log10_rate_once_there_per_s": -21.2, "log10_rate_at_1_bar_per_s": -22.4, "its_range_over_the_methods": [-26.3, -20.4], "free_energy_of_reaction_eV": 1.44}, "400 °C": {"log10_prefactor_per_s": 11.6, "log10_rate_once_there_per_s": -3.3, "log10_rate_at_1_bar_per_s": -7.2, "its_range_over_the_methods": [-8.9, -6.3], "free_energy_of_reaction_eV": 2.06}, "900 °C": {"log10_prefactor_per_s": 11.3, "log10_rate_once_there_per_s": 2.8, "log10_rate_at_1_bar_per_s": -1.8, "its_range_over_the_methods": [-2.8, -1.3], "free_energy_of_reaction_eV": 2.83}}}}, {"cell": 1, "atoms_M_and_X": [30, 77], "chosen_for": "low products", "outcome": "The path has one saddle. The products' lowest form is 0.27 eV under the path's own end.", "over_the_free_gas_and_the_bare_film_eV": {"before the top": {"r²SCAN+rVV10": -0.27, "r²SCAN": -0.04, "rev-vdW-DF2": -0.17, "PBE0-D3(BJ)": -0.2}, "top": {"r²SCAN+rVV10": 1.12, "r²SCAN": 1.34, "rev-vdW-DF2": 1.08, "PBE0-D3(BJ)": 1.15}, "products": {"r²SCAN+rVV10": -0.2, "r²SCAN": -0.05, "rev-vdW-DF2": -0.2, "PBE0-D3(BJ)": -0.25}}, "barrier_eV": {"r²SCAN+rVV10": 1.39, "r²SCAN": 1.38, "rev-vdW-DF2": 1.25, "PBE0-D3(BJ)": 1.35}, "r²SCAN+rVV10": {"zero-point_energies_to_add_eV": {"before the top": 0.08, "top": 0.05, "products": 0.09}, "top's_imaginary_wavenumber_with_the_rest_of_the_film_held_per_cm": 77, "bare_film": {"M's_neighbours_Å": "O 1.63, O 1.63, O 1.63, C 1.83", "X's_neighbours_Å": "Si 1.63, Si 1.63", "angles_at_X_from_M_degrees": [151], "distances_Å": {"M–X": 1.63}, "Bader_charges": {"M": 3.15, "X": -1.65}, "gap_at_Γ_eV": {"r²SCAN+rVV10": 6.2, "PBE0-D3(BJ)": 8.0}}, "before the top": {"distances_Å": {"M–X": 1.64, "M–Y": 3.79, "Y–H": 1.02, "X–H": 2.16}, "Bader_charges": {"M": 3.15, "X": -1.65, "Y": -1.21, "H": 0.42}, "Y's_neighbours_Å": "H 1.02, H 1.02, H 1.02", "gap_at_Γ_eV": {"r²SCAN+rVV10": 4.98, "PBE0-D3(BJ)": 6.79}}, "top": {"distances_Å": {"M–X": 2.3, "M–Y": 1.86, "Y–H": 1.1, "X–H": 1.46}, "Bader_charges": {"M": 3.1, "X": -1.55, "Y": -1.53, "H": 0.57}, "gap_at_Γ_eV": {"r²SCAN+rVV10": 5.12, "PBE0-D3(BJ)": 6.94}}, "products": {"distances_Å": {"M–X": 3.94, "M–Y": 1.73, "Y–H": 1.76, "X–H": 1.0}, "Bader_charges": {"M": 3.11, "X": -1.5, "Y": -1.63, "H": 0.65}, "Y's_neighbours_Å": "H 1.02, H 1.02, Si 1.73", "gap_at_Γ_eV": {"r²SCAN+rVV10": 5.32, "PBE0-D3(BJ)": 7.1}}, "atoms_about_M_at_the_top_Å": "Si(M) 0.00 0.00 0.00; O 0.79 0.02 1.40; O 0.68 -1.38 -0.68; C -1.77 -0.44 0.00; N(Y) 0.59 1.21 -1.29; H(H) 0.09 2.04 -0.78; O(X) -0.62 2.16 0.49; H -1.86 -1.31 0.67; H -2.07 -0.80 -0.99; H 0.24 1.02 -2.23; H 1.60 1.35 -1.32; H -2.44 0.34 0.31; Si -0.43 3.25 1.63; O 0.89 2.95 2.54; O -3.54 2.33 0.91; O -1.71 3.14 2.68; H -0.61 3.50 -3.06; C -0.25 4.99 1.01; H -0.63 5.08 -0.01", "rates": {"25 °C": {"log10_prefactor_per_s": 12.6, "log10_rate_once_there_per_s": -10.9, "log10_rate_at_1_bar_per_s": -14.8, "its_range_over_the_methods": [-18.4, -14.1], "free_energy_of_reaction_eV": 0.34}, "400 °C": {"log10_prefactor_per_s": 12.1, "log10_rate_once_there_per_s": 1.7, "log10_rate_at_1_bar_per_s": -3.9, "its_range_over_the_methods": [-5.5, -3.6], "free_energy_of_reaction_eV": 0.95}, "900 °C": {"log10_prefactor_per_s": 11.9, "log10_rate_once_there_per_s": 5.9, "log10_rate_at_1_bar_per_s": 0.0, "its_range_over_the_methods": [-1.0, 0.1], "free_energy_of_reaction_eV": 1.72}}}}, {"cell": 2, "atoms_M_and_X": [5, 76], "chosen_for": "being typical", "outcome": "The path has one saddle. The barrier counts from another minimum of the molecule's, which lies 0.07 eV under the path's start.", "over_the_free_gas_and_the_bare_film_eV": {"before the top": {"r²SCAN+rVV10": -0.31, "r²SCAN": -0.11, "rev-vdW-DF2": -0.22, "PBE0-D3(BJ)": -0.26}, "top": {"r²SCAN+rVV10": 1.6, "r²SCAN": 1.81, "rev-vdW-DF2": 1.58, "PBE0-D3(BJ)": 1.65}, "products": {"r²SCAN+rVV10": 1.19, "r²SCAN": 1.4, "rev-vdW-DF2": 1.1, "PBE0-D3(BJ)": 1.24}}, "barrier_eV": {"r²SCAN+rVV10": 1.91, "r²SCAN": 1.92, "rev-vdW-DF2": 1.8, "PBE0-D3(BJ)": 1.9}, "r²SCAN+rVV10": {"zero-point_energies_to_add_eV": {"before the top": 0.07, "top": 0.01, "products": 0.09}, "top's_imaginary_wavenumber_with_the_rest_of_the_film_held_per_cm": 337, "bare_film": {"M's_neighbours_Å": "O 1.60, O 1.61, O 1.62, O 1.62", "X's_neighbours_Å": "Si 1.62, Si 1.62", "angles_at_X_from_M_degrees": [137], "distances_Å": {"M–X": 1.62}, "Bader_charges": {"M": 3.27, "X": -1.63}, "gap_at_Γ_eV": {"r²SCAN+rVV10": 6.16, "PBE0-D3(BJ)": 7.95}}, "before the top": {"distances_Å": {"M–X": 1.62, "M–Y": 3.74, "Y–H": 1.02, "X–H": 2.98}, "Bader_charges": {"M": 3.27, "X": -1.64, "Y": -1.19, "H": 0.39}, "Y's_neighbours_Å": "H 1.02, H 1.02, H 1.02", "gap_at_Γ_eV": {"r²SCAN+rVV10": 4.8, "PBE0-D3(BJ)": 6.62}}, "top": {"distances_Å": {"M–X": 2.06, "M–Y": 1.84, "Y–H": 1.42, "X–H": 1.09}, "Bader_charges": {"M": 3.22, "X": -1.52, "Y": -1.54, "H": 0.62}, "gap_at_Γ_eV": {"r²SCAN+rVV10": 5.5, "PBE0-D3(BJ)": 7.3}}, "products": {"distances_Å": {"M–X": 3.15, "M–Y": 1.72, "Y–H": 1.71, "X–H": 0.99}, "Bader_charges": {"M": 3.23, "X": -1.47, "Y": -1.68, "H": 0.63}, "Y's_neighbours_Å": "H 1.01, H 1.02, Si 1.72", "gap_at_Γ_eV": {"r²SCAN+rVV10": 5.36, "PBE0-D3(BJ)": 7.17}}, "atoms_about_M_at_the_top_Å": "Si(M) 0.00 0.00 0.00; O -1.33 -0.08 -0.93; O -0.33 -0.29 1.59; O 0.77 -1.46 -0.24; N(Y) 1.19 1.06 -0.91; O(X) -0.29 1.96 0.58; H(H) 0.62 2.00 -0.01; H 0.77 1.37 -1.80; H 2.13 0.74 -1.11; Si 2.35 -1.54 -0.01; H -1.13 -2.49 1.16; Si -1.59 -0.33 -2.51; O 2.81 -0.34 0.96; Si -1.36 3.09 0.13; H 1.72 2.36 2.20; O -1.86 1.53 2.80; O -2.85 2.49 -0.10; O -0.73 3.63 -1.26; H 3.13 2.74 1.19; O -1.35 4.21 1.29", "rates": {"25 °C": {"log10_prefactor_per_s": 12.7, "log10_rate_once_there_per_s": -19.5, "log10_rate_at_1_bar_per_s": -22.2, "its_range_over_the_methods": [-25.9, -22.0], "free_energy_of_reaction_eV": 1.74}, "400 °C": {"log10_prefactor_per_s": 11.9, "log10_rate_once_there_per_s": -2.4, "log10_rate_at_1_bar_per_s": -7.3, "its_range_over_the_methods": [-8.9, -7.2], "free_energy_of_reaction_eV": 2.35}, "900 °C": {"log10_prefactor_per_s": 11.6, "log10_rate_once_there_per_s": 3.4, "log10_rate_at_1_bar_per_s": -2.0, "its_range_over_the_methods": [-2.9, -2.0], "free_energy_of_reaction_eV": 3.12}}}}, {"cell": 3, "atoms_M_and_X": [14, 44], "chosen_for": "a low top", "outcome": "The path has one saddle. The barrier counts from another minimum of the molecule's, which lies 0.09 eV under the path's start.", "over_the_free_gas_and_the_bare_film_eV": {"before the top": {"r²SCAN+rVV10": -0.43, "r²SCAN": -0.26, "rev-vdW-DF2": -0.4, "PBE0-D3(BJ)": -0.42}, "top": {"r²SCAN+rVV10": 0.55, "r²SCAN": 0.77, "rev-vdW-DF2": 0.56, "PBE0-D3(BJ)": 0.56}, "products": {"r²SCAN+rVV10": 0.23, "r²SCAN": 0.44, "rev-vdW-DF2": 0.31, "PBE0-D3(BJ)": 0.23}}, "barrier_eV": {"r²SCAN+rVV10": 0.98, "r²SCAN": 1.02, "rev-vdW-DF2": 0.96, "PBE0-D3(BJ)": 0.98}, "r²SCAN+rVV10": {"zero-point_energies_to_add_eV": {"before the top": 0.04, "top": 0.05, "products": 0.08}, "top's_imaginary_wavenumber_with_the_rest_of_the_film_held_per_cm": 135, "bare_film": {"M's_neighbours_Å": "O 1.62, O 1.62, O 1.63, O 1.63", "X's_neighbours_Å": "Si 1.63, Si 1.64", "angles_at_X_from_M_degrees": [126], "distances_Å": {"M–X": 1.63}, "Bader_charges": {"M": 3.26, "X": -1.63}, "gap_at_Γ_eV": {"r²SCAN+rVV10": 6.27, "PBE0-D3(BJ)": 8.08}}, "before the top": {"distances_Å": {"M–X": 1.63, "M–Y": 5.19, "Y–H": 1.02, "X–H": 4.6}, "Bader_charges": {"M": 3.26, "X": -1.63, "Y": -1.2, "H": 0.42}, "Y's_neighbours_Å": "H 1.02, H 1.02, H 1.02", "gap_at_Γ_eV": {"r²SCAN+rVV10": 4.93, "PBE0-D3(BJ)": 6.79}}, "top": {"distances_Å": {"M–X": 2.43, "M–Y": 1.82, "Y–H": 1.11, "X–H": 1.44}, "Bader_charges": {"M": 3.22, "X": -1.54, "Y": -1.52, "H": 0.58}, "gap_at_Γ_eV": {"r²SCAN+rVV10": 5.53, "PBE0-D3(BJ)": 7.4}}, "products": {"distances_Å": {"M–X": 2.83, "M–Y": 1.73, "Y–H": 1.58, "X–H": 1.01}, "Bader_charges": {"M": 3.22, "X": -1.53, "Y": -1.6, "H": 0.66}, "Y's_neighbours_Å": "H 1.02, H 1.02, Si 1.73", "gap_at_Γ_eV": {"r²SCAN+rVV10": 5.95, "PBE0-D3(BJ)": 7.8}}, "atoms_about_M_at_the_top_Å": "Si(M) 0.00 0.00 0.00; O -0.55 1.49 0.28; O -1.03 -1.16 0.44; O 1.34 -0.18 0.91; N(Y) 0.80 -0.28 -1.61; H(H) -0.13 -0.16 -2.18; H 1.22 -1.21 -1.67; H 1.50 0.43 -1.83; O(X) -1.50 0.18 -1.90; Si 1.47 -0.48 2.50; Si -1.85 2.07 1.09; Si -2.13 1.44 -2.65; O -1.15 2.74 -2.75; O -3.50 1.90 -1.87; H 0.69 -0.46 -4.67; O -2.51 0.96 -4.18; O -3.70 -1.21 -3.24", "rates": {"25 °C": {"log10_prefactor_per_s": 10.8, "log10_rate_once_there_per_s": -5.8, "log10_rate_at_1_bar_per_s": -5.8, "its_range_over_the_methods": [-8.7, -5.7], "free_energy_of_reaction_eV": 0.76}, "400 °C": {"log10_prefactor_per_s": 10.3, "log10_rate_once_there_per_s": 3.0, "log10_rate_at_1_bar_per_s": 0.4, "its_range_over_the_methods": [-1.2, 0.4], "free_energy_of_reaction_eV": 1.37}, "900 °C": {"log10_prefactor_per_s": 10.1, "log10_rate_once_there_per_s": 5.9, "log10_rate_at_1_bar_per_s": 2.4, "its_range_over_the_methods": [1.5, 2.4], "free_energy_of_reaction_eV": 2.14}}}}, {"cell": 3, "atoms_M_and_X": [14, 84], "chosen_for": "a low top", "outcome": "The path has one saddle. The barrier counts from another minimum of the molecule's, which lies 0.06 eV under the path's start.", "over_the_free_gas_and_the_bare_film_eV": {"before the top": {"r²SCAN+rVV10": -0.4, "r²SCAN": -0.24, "rev-vdW-DF2": -0.42, "PBE0-D3(BJ)": -0.42}, "top": {"r²SCAN+rVV10": 0.74, "r²SCAN": 0.95, "rev-vdW-DF2": 0.76, "PBE0-D3(BJ)": 0.74}, "products": {"r²SCAN+rVV10": 0.18, "r²SCAN": 0.38, "rev-vdW-DF2": 0.22, "PBE0-D3(BJ)": 0.15}}, "barrier_eV": {"r²SCAN+rVV10": 1.14, "r²SCAN": 1.2, "rev-vdW-DF2": 1.17, "PBE0-D3(BJ)": 1.16}, "r²SCAN+rVV10": {"zero-point_energies_to_add_eV": {"before the top": 0.04, "top": -0.03, "products": 0.09}, "top's_imaginary_wavenumber_with_the_rest_of_the_film_held_per_cm": 754, "bare_film": {"M's_neighbours_Å": "O 1.62, O 1.62, O 1.63, O 1.63", "X's_neighbours_Å": "Si 1.62, Si 1.65", "angles_at_X_from_M_degrees": [122], "distances_Å": {"M–X": 1.62}, "Bader_charges": {"M": 3.26, "X": -1.63}, "gap_at_Γ_eV": {"r²SCAN+rVV10": 6.27, "PBE0-D3(BJ)": 8.08}}, "before the top": {"distances_Å": {"M–X": 1.62, "M–Y": 5.08, "Y–H": 1.02, "X–H": 4.27}, "Bader_charges": {"M": 3.26, "X": -1.63, "Y": -1.19, "H": 0.41}, "Y's_neighbours_Å": "H 1.02, H 1.02, H 1.02", "gap_at_Γ_eV": {"r²SCAN+rVV10": 4.89, "PBE0-D3(BJ)": 6.79}}, "top": {"distances_Å": {"M–X": 2.04, "M–Y": 1.82, "Y–H": 1.37, "X–H": 1.13}, "Bader_charges": {"M": 3.22, "X": -1.54, "Y": -1.52, "H": 0.62}, "gap_at_Γ_eV": {"r²SCAN+rVV10": 5.87, "PBE0-D3(BJ)": 7.74}}, "products": {"distances_Å": {"M–X": 3.36, "M–Y": 1.71, "Y–H": 1.68, "X–H": 0.99}, "Bader_charges": {"M": 3.22, "X": -1.52, "Y": -1.61, "H": 0.66}, "Y's_neighbours_Å": "H 1.02, H 1.02, Si 1.71", "gap_at_Γ_eV": {"r²SCAN+rVV10": 5.86, "PBE0-D3(BJ)": 7.73}}, "atoms_about_M_at_the_top_Å": "Si(M) 0.00 0.00 0.00; O -0.28 1.47 0.67; O -0.72 -1.22 0.83; O -1.06 0.13 -1.31; N(Y) 1.44 -0.46 -1.00; O(X) 1.62 -0.12 1.24; H(H) 2.02 -0.48 0.24; H 1.26 -1.28 -1.57; H 1.76 0.28 -1.62; Si -1.29 -2.65 0.33; Si -1.54 2.05 1.50; Si 1.77 -0.50 2.81; H 3.02 1.78 -0.09; O 0.36 -0.15 3.52; C 2.11 -2.30 3.04; O 2.95 0.41 3.45", "rates": {"25 °C": {"log10_prefactor_per_s": 12.0, "log10_rate_once_there_per_s": -7.3, "log10_rate_at_1_bar_per_s": -7.4, "its_range_over_the_methods": [-10.4, -7.4], "free_energy_of_reaction_eV": 0.71}, "400 °C": {"log10_prefactor_per_s": 11.0, "log10_rate_once_there_per_s": 2.4, "log10_rate_at_1_bar_per_s": -0.2, "its_range_over_the_methods": [-1.8, -0.2], "free_energy_of_reaction_eV": 1.32}, "900 °C": {"log10_prefactor_per_s": 10.6, "log10_rate_once_there_per_s": 5.7, "log10_rate_at_1_bar_per_s": 2.3, "its_range_over_the_methods": [1.4, 2.3], "free_energy_of_reaction_eV": 2.07}}}, "doubts": ["Some of these results are doubtful; see the notes after them."], "notes_on_the_results": {"doubts": ["Before the top, the reacting atoms have an imaginary vibration, of 124 cm⁻¹, so a lower structure may lie near."]}}, {"cell": 3, "atoms_M_and_X": [29, 78], "chosen_for": "being typical", "outcome": "The path has one saddle. With the rest of the film held, the reacting atoms have no unstable vibration at the top, so their softest stands in for it, and any rate is rougher.", "over_the_free_gas_and_the_bare_film_eV": {"before the top": {"r²SCAN+rVV10": 1.19, "r²SCAN": 1.45, "rev-vdW-DF2": 1.24, "PBE0-D3(BJ)": 1.22}, "top": {"r²SCAN+rVV10": 1.74, "r²SCAN": 2.01, "rev-vdW-DF2": 1.78, "PBE0-D3(BJ)": 1.78}, "products": {"r²SCAN+rVV10": 1.0, "r²SCAN": 1.26, "rev-vdW-DF2": 1.16, "PBE0-D3(BJ)": 1.01}}, "barrier_eV": {"r²SCAN+rVV10": 0.55, "r²SCAN": 0.56, "rev-vdW-DF2": 0.55, "PBE0-D3(BJ)": 0.56}, "r²SCAN+rVV10": {"zero-point_energies_to_add_eV": {"before the top": 0.17, "top": 0.12, "products": 0.1}, "bare_film": {"M's_neighbours_Å": "O 1.60, O 1.60, O 1.61, O 1.62", "X's_neighbours_Å": "Si 1.60, Si 1.61", "angles_at_X_from_M_degrees": [153], "distances_Å": {"M–X": 1.6}, "Bader_charges": {"M": 3.27, "X": -1.65}, "gap_at_Γ_eV": {"r²SCAN+rVV10": 6.27, "PBE0-D3(BJ)": 8.08}}, "before the top": {"distances_Å": {"M–X": 1.73, "M–Y": 1.92, "Y–H": 1.02, "X–H": 2.4}, "Bader_charges": {"M": 3.26, "X": -1.64, "Y": -1.4, "H": 0.47}, "Y's_neighbours_Å": "H 1.02, H 1.02, H 1.02, Si 1.92", "gap_at_Γ_eV": {"r²SCAN+rVV10": 5.65, "PBE0-D3(BJ)": 7.55}}, "top": {"distances_Å": {"M–X": 2.37, "M–Y": 1.82, "Y–H": 1.04, "X–H": 1.7}, "Bader_charges": {"M": 3.23, "X": -1.57, "Y": -1.49, "H": 0.53}, "gap_at_Γ_eV": {"r²SCAN+rVV10": 5.01, "PBE0-D3(BJ)": 6.89}}, "products": {"distances_Å": {"M–X": 3.18, "M–Y": 1.71, "Y–H": 1.6, "X–H": 1.02}, "Bader_charges": {"M": 3.23, "X": -1.51, "Y": -1.64, "H": 0.64}, "Y's_neighbours_Å": "H 1.01, H 1.02, Si 1.71", "gap_at_Γ_eV": {"r²SCAN+rVV10": 5.45, "PBE0-D3(BJ)": 7.26}}, "atoms_about_M_at_the_top_Å": "Si(M) 0.00 0.00 0.00; O -0.90 1.31 -0.16; O 1.45 0.20 0.64; O -0.83 -0.94 1.07; N(Y) 0.10 -1.26 -1.31; H(H) 0.39 -0.66 -2.11; O(X) 0.95 0.94 -1.96; H 0.83 -1.94 -1.11; H -0.76 -1.76 -1.52; O -0.39 -3.45 0.27; O -1.52 -0.24 -3.27; O 3.09 -1.46 -1.66; Si 1.53 1.28 -3.38; H 0.31 3.78 -1.95; H -0.56 3.01 -3.29; O 1.53 -2.07 -3.72; Si 2.90 -1.27 -3.26; O 2.79 0.25 -3.73; O 0.39 1.09 -4.57; O 2.10 2.78 -3.58", "rates": {"25 °C": {"log10_prefactor_per_s": 13.5, "log10_rate_once_there_per_s": 4.1, "log10_rate_at_1_bar_per_s": -26.5, "its_range_over_the_methods": [-31.0, -26.5], "free_energy_of_reaction_eV": 1.56}, "400 °C": {"log10_prefactor_per_s": 13.2, "log10_rate_once_there_per_s": 9.0, "log10_rate_at_1_bar_per_s": -9.2, "its_range_over_the_methods": [-11.3, -9.2], "free_energy_of_reaction_eV": 2.21}, "900 °C": {"log10_prefactor_per_s": 13.1, "log10_rate_once_there_per_s": 10.7, "log10_rate_at_1_bar_per_s": -3.2, "its_range_over_the_methods": [-4.4, -3.2], "free_energy_of_reaction_eV": 3.02}}}}], "run_times": ["r²SCAN+rVV10 relaxation of the film alone, in VASP, 3 runs (125 atoms): 247 to 296 s each on 16 vCPUs (AMD EPYC, Intel Xeon).", "a search for the reaction's paths with the learned potential PET-MAD and D3(BJ), 3 runs (129 atoms): 6,254 to 7,595 s each on 8 vCPUs (AMD EPYC).", "r²SCAN+rVV10 search for the saddle and its two sides, in VASP, with the learned potential PET-MAD choosing the steps, 6 runs (129 atoms): 1,521 to 3,738 s each on 16 vCPUs (AMD EPYC, Intel Xeon).", "r²SCAN+rVV10 relaxation of the products, in VASP, with the learned potential PET-MAD choosing the steps, 6 runs (129 atoms): 198 to 488 s each on 16 vCPUs (AMD EPYC, Intel Xeon).", "single points in r²SCAN+rVV10, then rev-vdW-DF2, then r²SCAN, then PBE0-D3(BJ), in VASP, 22 runs (4 to 129 atoms): 165 to 1,884 s each on 16 vCPUs (AMD EPYC, Intel Xeon).", "r²SCAN+rVV10 vibrations of the reacting atoms, by finite differences, in VASP, 24 runs (125 to 129 atoms): 601 to 3,029 s each on 16 vCPUs (AMD EPYC, Intel Xeon).", "r²SCAN+rVV10 single points with no spin, opposed spins and as a triplet, in VASP, 12 runs (129 atoms): 557 to 1,315 s each on 16 vCPUs (AMD EPYC, Intel Xeon).", "r²SCAN+rVV10 relaxation of the film once the gas is taken out, in VASP, with the learned potential PET-MAD choosing the steps, 6 runs (125 atoms): 299 to 618 s each on 16 vCPUs (AMD EPYC).", "r²SCAN+rVV10 relaxation and vibrations of the free gas, in VASP (4 atoms): 650 s on 16 vCPUs (Intel Xeon)."]}